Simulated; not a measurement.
{"formula": "C7H15B10N", "space_group": "P-1", "property": "effective masses", "method": {"name": "r²SCAN+rVV10 without spin–orbit coupling or phonons, as the bare bands' conductivity masses, averaged over each edge's carriers at 300 K", "program": "The DFT code and BoltzTraP2 26.3.1"}, "notes": ["A carrier's mass is the harmonic mean over directions.", "The distance to the next band is the least at one k-point, among the states within 0.1 eV of the edge.", "A density-of-states mass gives the effective density of states at 300 K, and can lie under the conductivity mass where a band isn't parabolic.", "Values are capped at 50 mₑ. A heavier mass is only rough, and the interpolation's noise can make it far too light.", "Coordinates of k are in the reciprocal axes of the conventional cell.", "The remaining notes are on the crystal's structure and ground state.", "In a crystal of molecules, the gap in r²SCAN+rVV10 was typically 35 to 45% narrower than by G₀W₀ in our tests."], "caution": "Some of these results are doubtful; see the notes after them.", "values": {"electron_mass_mₑ": 4.8, "electron_masses_by_direction_mₑ": {"at 15° from c": 2.8, "at 23° from [1−10]": 5.2, "at 13° from [110]": 15}, "electron_density_of_states_mass_mₑ": 4.6, "effective_density_of_conduction_states_at_300_K_per_cm3": 2.5e+20, "conduction_bottom_at": "zone-boundary point k = (0.5, 0, 0)", "distance_to_the_next_conduction_band_eV": 0.11, "hole_mass_mₑ": "over 50", "hole_masses_by_direction_mₑ": {"at 27° from [101]": "over 50", "at 18° from b": "over 50", "at 16° from [10−1]": "over 50"}, "hole_density_of_states_mass_mₑ": 19, "effective_density_of_valence_states_at_300_K_per_cm3": 2.1e+21, "valence_top_at": "near k = (−0.25, 0.08, 0.31)", "distance_to_the_next_valence_band_eV": 0.17}, "structure": {"cell": {"a": 7.141, "b": 7.558, "c": 10.924, "alpha": 99.99, "beta": 91.34, "gamma": 90.64}, "sites": [["C", "2i", 0.0242, 0.0656, 0.3108], ["C", "2i", 0.0673, 0.8995, 0.2409], ["C", "2i", 0.12, 0.818, 0.7353], ["C", "2i", 0.1329, 0.1266, 0.4181], ["C", "2i", 0.2144, 0.8035, 0.2797], ["C", "2i", 0.314, 0.8757, 0.3875], ["C", "2i", 0.3422, 0.8282, 0.6967], ["H", "2i", -0.01, 0.847, 0.1558], ["H", "2i", 0.021, 0.1608, 0.0587], ["H", "2i", 0.0935, 0.4423, 0.2757], ["H", "2i", 0.1065, 0.2559, 0.4751], ["H", "2i", 0.1666, 0.627, 0.5261], ["H", "2i", 0.1532, 0.4625, 0.945], ["H", "2i", 0.2533, 0.6761, 0.226], ["H", "2i", 0.2643, 0.3242, 0.6762], ["H", "2i", 0.2852, 0.0796, 0.8703], ["H", "2i", 0.3707, 0.923, 0.6352], ["H", "2i", 0.3652, 0.123, 0.1742], ["H", "2i", 0.3874, 0.8032, 0.0406], ["H", "2i", 0.4328, 0.8061, 0.4197], ["H", "2i", 0.439, 0.4096, 0.3935], ["H", "2i", 0.4382, 0.5117, 0.1264], ["B", "2i", 0.0627, 0.6044, 0.7522], ["B", "2i", 0.107, 0.7755, 0.8831], ["B", "2i", 0.2058, 0.5602, 0.8782], ["B", "2i", 0.2116, 0.6436, 0.6322], ["B", "2i", 0.2701, 0.4789, 0.7222], ["B", "2i", 0.2838, 0.9214, 0.844], ["B", "2i", 0.3418, 0.7581, 0.9348], ["B", "2i", 0.443, 0.5742, 0.8357], ["B", "2i", 0.4465, 0.6259, 0.6834], ["B", "2i", 0.4906, 0.7969, 0.8139], ["N", "2i", 0.274, 0.0343, 0.4564]], "relaxed_in": "r²SCAN+rVV10", "starting_structure": "a measured one from the Crystallography Open Database"}, "ground_state": {"method": "r²SCAN+rVV10", "program": "dft", "energy_above_hull_meV_per_atom": 202, "magnetic_order": "none"}, "notes_on_the_results": {"notes": ["Holes, whose edge lies at a point near k = (−0.25, 0.08, 0.31): 62 mₑ at 27° from [101], 160 at 18° from b and 240 at 16° from [10−1], with a harmonic mean of 110. Their density-of-states mass, with all bands and valleys, is 18.9 mₑ. At the edge's own wavevector, the next band lies 0.23 eV lower. Among the states within 0.1 eV of the edge, that vertical distance falls to about 0.17 eV.", "HSE06 puts the valence top at zone-boundary point k = (0.5, 0, −0.5), so the holes' masses may differ from these.", "The remaining notes are on the crystal's structure and ground state.", "Its volume ends 5% smaller than in the measured structure from which it began. The calculation leaves out thermal and zero-point expansion."], "on_the_method": {"known_error": "We have no test on crystals of molecules or on bands as narrow as its electrons' and holes', whose masses depend strongly on the functional, and whose real carriers often hop as small polarons."}}, "run_times": {"this_property": ["r²SCAN+rVV10 single point with band energies, 5 runs (66 atoms, 18 k-points): from 7 s (bands at 1 k-point) to 53 s (bands at 320 k-points) on 16 vCPUs (AMD EPYC), summing to 2.8 min.", "BoltzTraP2, band interpolation and Boltzmann transport (66 atoms, 8 bands, 317 irreducible k-points): 3 s on 4 vCPUs (AMD EPYC).", "Together these used 44 vCPU-minutes."]}}